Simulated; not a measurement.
{"formula": "C7H17Br2MnNO4", "space_group": "P2_1", "property": "band gap", "method": {"name": "HSE06, without phonons or spin–orbit coupling", "program": "dft", "known_error": "We have no test on such salts of divalent manganese, and in our tests on ten ionic halides without moments, to which it gave 4 to 6 eV, HSE06 was 1.1 to 2.6 eV narrower than the measured band gap."}, "notes": ["Excitations within a partly filled d shell can absorb light far below this gap.", "Coordinates of k are in the reciprocal axes of the conventional cell.", "The remaining notes are on the crystal's structure and ground state.", "r²SCAN+rVV10 can choose the wrong magnetic order, or give one to a crystal that really has none."], "structure": {"cell": {"a": 8.217, "b": 8.192, "c": 9.228, "beta": 91.36}, "sites": [["N", "2a", 0.1742, -0.002, 0.3339], ["H", "2a", 0.0914, 0.2395, 0.3644], ["H", "2a", 0.1068, 0.9845, 0.4265], ["H", "2a", 0.1084, 0.3482, 0.9182], ["H", "2a", 0.1151, 0.9313, 0.2536], ["H", "2a", 0.2079, 0.761, -0.0077], ["H", "2a", 0.2174, 0.3292, 0.6257], ["H", "2a", 0.2646, 0.4866, 0.7516], ["H", "2a", 0.343, 0.2836, 0.7804], ["H", "2a", 0.3472, 0.8383, 0.4313], ["H", "2a", 0.3559, 0.3526, 0.3774], ["H", "2a", 0.3802, 0.5187, 0.0206], ["H", "2a", 0.3902, 0.1113, 0.5365], ["H", "2a", 0.3957, 0.913, 0.2557], ["H", "2a", 0.4015, 0.5907, 0.2011], ["H", "2a", 0.4216, 0.2408, 0.2271], ["H", "2a", 0.4664, 0.7149, 0.0541], ["H", "2a", 0.4415, 0.593, 0.5786], ["Mn", "2a", 0.0025, 0.064, 0.8346], ["C", "2a", 0.1257, 0.2037, 0.1389], ["C", "2a", 0.1778, 0.1767, 0.2953], ["C", "2a", 0.2398, 0.356, 0.74], ["C", "2a", 0.347, 0.9448, 0.361], ["C", "2a", 0.3542, 0.2322, 0.3274], ["C", "2a", 0.3753, 0.6271, 0.0894], ["C", "2a", 0.4259, 0.0972, 0.4237], ["O", "2a", 0.0893, 0.0836, 0.0615], ["O", "2a", 0.0954, 0.3144, 0.8152], ["O", "2a", 0.1271, 0.3513, 0.096], ["O", "2a", 0.2171, 0.7004, 0.0841], ["Br", "2a", 0.1065, 0.5917, 0.4294], ["Br", "2a", 0.2586, 0.8904, 0.7779]], "relaxed_in": "r²SCAN+rVV10", "starting_structure": "a measured one from the Crystallography Open Database"}, "values": {"band_gap_eV": 5.11, "gap_type": "indirect, but nearly direct", "valence_top_at": "zone-boundary point k = (0.5, 0, 0)", "conduction_bottom_at": "zone-boundary point k = (0, 0, 0.5)", "least_direct_gap_eV": 5.12, "least_direct_gap_at": "zone-boundary point k = (0, 0, 0.5)"}, "ground_state": {"method": "r²SCAN+rVV10", "program": "dft", "energy_above_hull_meV_per_atom": 119, "band_gap_eV": 3.5, "magnetic_order": "antiferromagnetic"}, "run_times": {"this_property": ["HSE06 single point with band energies (64 atoms, 8 k-points, bands at 5 k-points, spin-polarised): 3.8 min on 16 vCPUs (AMD EPYC)."]}}